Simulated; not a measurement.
{"formula": "PbUO2(SeO3)2", "space_group": "Pmc2_1", "property": "point defect", "of": {"defect": "interstitial O"}, "method": {"name": "r²SCAN supercell at one k-point, searched from several starting structures in PBEsol, corrected for its size, and set against HSE06's band edges", "program": "VASP 6.6.1, with our DFT code for the band edges and the permittivity, and pydefect 0.10.1 for the correction"}, "notes": ["Charges from 0 to −2 were calculated, in a supercell of 96 atoms whose images lie 11.8 Å apart. There, at one mean-value k-point, away from Γ, VASP relaxed nine defect structures with PBEsol, and then, with r²SCAN, the best at each charge that the defect held. A relaxation stops, often at its first step in the second functional, once it is predicted to gain under 4 meV more in the first or 8 meV in the second, and that gain is counted. One that runs out of steps may have up to 50 meV left. The size correction (after Kumagai and Oba) uses a static permittivity of 8.1 to 18.6 by axis.", "O₂ is taken as no richer than at 1000 K and 1 bar, and all else is at 0 K.", "Only its likeliest places were calculated, so a lower one may have been missed. Only the nearest neighbours are listed, so longer bonds may be left out. In such a compound of Pb, HSE06's gap may be too wide as well as too narrow, and the levels' depths err with it. The edges' error also passes into the formation energies of charged states, and of those with a shallow or localised carrier.", "The remaining notes are on the crystal's structure and ground state.", "Where empty 5f levels set the gap, that in r²SCAN can be far narrower than a hybrid functional's, and we haven't tested it against measurement.", "With spin–orbit coupling a gap in r²SCAN is usually too narrow, so it needn't be nearer the real one than the gap without."], "caution": "Some of these results are doubtful; see the notes after them.", "structure": {"cell": {"a": 11.955, "b": 5.922, "c": 11.464}, "sites": [["Pb", "2a", 0, 0.0082, 0], ["Pb", "2b", 0.5, 0.4377, 0.2003], ["U", "4c", 0.2481, 0.5039, 0.4454], ["Se", "2a", 0, 0.3531, 0.2516], ["Se", "2b", 0.5, 0.1043, 0.9326], ["Se", "4c", 0.2677, 0.1391, 0.669], ["O", "2a", 0, 0.0893, 0.1995], ["O", "2b", 0.5, 0.1993, 0.7948], ["O", "4c", 0.1073, 0.3318, 0.3503], ["O", "4c", 0.1529, 0.3249, 0.0313], ["O", "4c", 0.1652, 0.1975, 0.5692], ["O", "4c", 0.2197, 0.2508, 0.7951], ["O", "4c", 0.3463, 0.3406, 0.3589], ["O", "4c", 0.3518, 0.3509, 0.6135], ["O", "4c", 0.3902, 0.245, 0.9969]], "relaxed_in": "r²SCAN", "starting_structure": "a measured one from the Crystallography Open Database"}, "values": {"host_band_gap_eV": 3.55, "stable_charges": [0], "further_charges_may_be_stable": true, "transition_levels": [], "formation_energy_with_fermi_level_at_valence_band_top_eV": {"0": 1.27}, "formation_energy_with_fermi_level_in_mid_gap_eV": 1.27, "growth_for_these_energies": {"favours_the_defect": "most", "chemical_potentials_from_elements_at_0_K_eV": {"O": -1.1}, "in_equilibrium_with": ["O₂ gas at 1000 K and 1 bar"]}, "opposite_growth": {"chemical_potentials_from_elements_at_0_K_eV": {"O": -1.32}, "in_equilibrium_with": ["elemental Se", "solid PbUO₄ from the Materials Project"], "adds_to_formation_energy_eV": 0.22}}, "ground_state": {"method": "r²SCAN", "program": "our DFT code", "energy_above_hull_meV_per_atom": 0, "magnetic_order": "none"}, "notes_on_the_results": {"notes": ["Aligned by the mean electrostatic potential, HSE06's valence-band top lies 0.44 eV below r²SCAN's, and its conduction-band bottom 0.94 eV above r²SCAN's, whose gap is 2.16 eV with the supercell's settings. These values leave out spin–orbit coupling, which narrows the ground state's gap by 0.19 eV. Unless it is said below, a deep level stays put while those edges move, so its depth changes by that edge's shift.", "At a charge of −2, it has 1 Se at 1.66 Å, and 2 O atoms have moved 0.9 to 1.0 Å off their sites. At a charge of 0, it has 1 Se at 1.61 Å.", "From its element at 0 K, whatever else that would form, it costs 1.10 eV less.", "Much of the conduction-band bottom lies on U, whose 5f levels r²SCAN misplaces, so the defect's levels are less sure than usual. No run was made at a positive charge, since the search stops where PBEsol shows no level of the defect's own for more holes, so such a state isn't ruled out. Not every starting structure settled in the search for a distortion that traps a hole at a charge of −2, so a lower state at a charge of −1 may have been missed.", "These further numbers aren't settled. At a charge of −1 the search for a trapped hole found one that is bound by 1.71 eV, but its level reached the gap's other edge, where this method can't follow it. The distortion that traps the hole costs 1.03 eV, so that its light would peak at 0.81 eV.", "At a charge of −2, but for the move of the conduction-band bottom to HSE06's, electrons are bound hardly more deeply than in the perfect crystal, if at all, and may lie on the host. So that charge isn't counted. Whether a charge more negative than 0 is stable isn't known, since that turns on an energy that this method can't give.", "These numbers aren't settled, and are only for information. With the Fermi level at the valence-band top, the formation energy came out at 4.16 eV at a charge of −1 and 5.81 eV at −2. Counted from the valence-band top, the runs put the level (0/−2) at 2.27 eV.", "The remaining notes are on the crystal's structure and ground state.", "The ground state's band edges weren't searched for again with spin–orbit coupling, so its gap with that may be too wide."], "on_the_method": {"known_error": "This sort of defect wasn't checked systematically, but donors' levels deeper than 0.1 eV were 0.4 eV from measured ones on average, and anion vacancies' 0.6 eV; formation energies were 0.5 eV off for Schottky and Frenkel pairs, nearly all in halides, and a like calculation of neutral oxygen vacancies was 0.8 eV off."}}, "run_times": {"this_property": ["Our DFT code, r²SCAN single point (48 atoms, 12 k-points): 48 s on 4 vCPUs (AMD EPYC).", "Our DFT code, HSE06 single point (48 atoms, 8 k-points): 4.3 min on 32 vCPUs (AMD EPYC).", "Our DFT code, r²SCAN single point with band energies (48 atoms, 45 k-points, bands at 4 k-points): 28 s on 16 vCPUs (AMD EPYC).", "Our DFT code, r²SCAN DFPT Γ-point phonons, permittivity and Born charges with their ground state (48 atoms, 24 k-points, 96-point k-mesh for the field's response in a reduced basis): 5.6 h on 16 vCPUs (AMD EPYC).", "pydefect, finite-size charge corrections, 15 runs: 2 to 5 s each on 4 vCPUs, summing to 48 s.", "Its runs, timed or not, include those on the perfect crystal, and any on an element, but not those behind its hull of competing phases."]}}